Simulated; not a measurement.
{"formula": "CaAuZn", "space_group": "Pnma", "property": "Mössbauer parameters", "of": {"nucleus": "197Au"}, "method": {"name": "r²SCAN", "program": "dft", "known_error": "Those of linear gold(I) were 11 to 38% too small, and those of square-planar gold(III) up to 1.9 mm/s off, most of all where the measured one is near zero."}, "notes": ["Spin–orbit coupling is left out, which can move the gradients at and beside Au. In our tests it moved some heavy elements' by next to nothing, and Bi's in Bi₂Se₃ by over half.", "The line was fitted to shifts from −1.47 to +2.45 mm/s, so one outside that range may be further off."], "caution": "The crystal's structure or ground state is in some doubt; see the notes after the results.", "values": {"sites": {"Au": {"isomer_shift_mm_per_s": null, "quadrupole_splitting_mm_per_s": 1.69, "Vzz_1e21_V_per_m2": 15.8, "asymmetry": 0.21, "Vzz_axis": "at 82° to its shortest bond (to Zn)"}}}, "structure": {"cell": {"a": 7.226, "b": 4.479, "c": 7.821}, "sites": [["Ca", "4c", 0.0091, 0.25, 0.1957], ["Au", "4c", 0.2887, 0.25, 0.9004], ["Zn", "4c", 0.1705, 0.25, 0.5769]], "relaxed_in": "r²SCAN", "starting_structure": "a calculated one from the Alexandria database"}, "ground_state": {"method": "r²SCAN", "program": "dft", "energy_above_hull_meV_per_atom": 0, "magnetic_order": "none"}, "notes_on_the_results": {"notes": ["The parameters are for atoms at rest. Velocities are for the γ ray of 77.3 keV. The splitting has the sign of eQVzz, for the ground level's tabulated quadrupole moment Q of +547 mb (Stone, IAEA, INDC(NDS)-0833, 2021).", "At Au the isomer shift comes out as +5.64 mm/s.", "By Löwdin's projections in the DFT code, Au's d orbitals hold 9.73 electrons, and dxy + dx²−y² − (dxz + dyz)/2 − dz² is 0.00, with z along the axis of Vzz. These counts move charge from anions to cations, so they compare only between sites with like neighbours, and to about 0.03 electron. A positive imbalance makes Vzz more positive, but uneven p orbitals, which aren't counted, often outweigh it.", "The isomer shift is against a source in Pt, from the density at the nucleus by a straight line that is fitted to the measured shifts of 12 sites. It misses those by nearly a fifth of their range, so the shift isn't given as a value.", "The remaining notes are on the crystal's structure and ground state.", "Learned potentials relaxed some other structures of this formula and put them higher, and DFT didn't calculate them, so one may still be lower."]}, "run_times": {"this_property": ["r²SCAN single point with electric field gradients (12 atoms, 720 k-points): 74 s on 4 vCPUs (Intel Xeon).", "r²SCAN single point with electric field gradients on a coarser k-mesh as a check (12 atoms, 360 k-points): 19 s on 4 vCPUs (Intel Xeon).", "r²SCAN single point (12 atoms, 360 k-points): 18 s on 16 vCPUs (AMD EPYC).", "Together these used 11 vCPU-minutes."]}}